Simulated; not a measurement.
{"formula": "La4P3", "space_group": "R-3m", "property": "magnetic moments under pressure", "method": {"name": "r²SCAN+rVV10, from cells of slightly less and more volume with the shape and atoms relaxed, at 0 K", "program": "dft", "known_error": "In our tests of r²SCAN on three strongly magnetic metals, the net moment's fall with pressure was within 12% of the measured one in two of them, but three times too small in YFe₂, and in 29 crystals whose d ln m/d ln V was 1 or more, another meta-GGA found no magnetic order in half, and typically differed by a factor of two in the rest."}, "notes": ["Its molecules, chains or layers are only weakly bound to one another, so the modulus, and any slope per GPa, is rough.", "The remaining notes are on the crystal's structure and ground state.", "r²SCAN+rVV10 can give a metal moments that are too large, or that the real one lacks, and can choose the wrong order."], "structure": {"cell": {"a": 4.235, "c": 41.511}, "sites": [["La", "6c", 0, 0, 0.1233], ["La", "6c", 0, 0, 0.3744], ["P", "3a", 0, 0, 0], ["P", "6c", 0, 0, 0.2479]], "relaxed_in": "r²SCAN+rVV10", "starting_structure": "a calculated one from the Alexandria database"}, "values": {"log_moment_slope_with_log_volume": -2.43, "hydrostatic_bulk_modulus_GPa": 50.9}, "ground_state": {"method": "r²SCAN+rVV10", "program": "dft", "energy_above_hull_meV_per_atom": 37, "magnetic_order": "ferromagnetic"}, "notes_on_the_results": {"notes": ["With 2% less and more volume (steps of 0.02 in ln V), and the shape and atoms relaxed, in the same magnetic order, the pressure changes by +1.06 and −0.98 GPa, which is a bulk modulus of 50.9 GPa. Each 1% of volume changes a by 0.31% and c by 0.39%.", "The integral of the spin density's size, which is 0.17 μB per atom, changes by +4.56% when squeezed and by −5.17% when stretched, so d ln m/d ln V is −2.43. The net moment changes by +0.050 and −0.057 μB per formula unit.", "The remaining notes are on the crystal's structure and ground state.", "Another structure of this formula, one built by analogy in space group I-43d, lies 21 meV per atom below the crystal."]}, "run_times": {"this_property": ["r²SCAN+rVV10 relaxation in a fixed cell, 5 runs (7 atoms, 432 k-points, spin-polarised): from 12 s (1 step) to 85 s (5 steps) on 16 vCPUs, summing to 3.4 min."]}}